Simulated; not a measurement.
{"step": "C2H5* → C2H4* + H*", "face": "δ-Ni₂Si(100)", "about": "Part of a network of reactions for the thermal atomic layer deposition of Ni2Si on itself. The slab was cut from the crystal at rev-vdW-DF2's lattice (a = 5.016, b = 3.715, c = 7.040 Å), and is 6.9 Å thick, with its lowest 44% of atoms held and Ni outermost. In rev-vdW-DF2 it had the lowest surface energy, by only 1 to 3%, of 57 endings of 9 low-index faces that aren't polar, each in its smallest cell, at chemical potentials midway between those of the film's equilibria with its two neighbouring solids. In rev-vdW-DF2's tests of this slab with Cl, CO and an adatom, a finer k-mesh than the energies' moved an energy of adsorption by up to 0.007 eV (0.5%), a wider cell (where the site was the same) by 0.009 eV (0.7%), and more held layers by 0.07 eV (5.0%), where the percentages are of those energies' mean size. The film is taken to be this form of the crystal, though it may grow in another, or be amorphous.", "method": "Plane-wave PAW DFT in our DFT code. rev-vdW-DF2 made the structures and vibrations, from starts that learned potentials proposed, and r²SCAN+rVV10, optB88-vdW and RPBE are single points on those structures. optB88-vdW is close kin to rev-vdW-DF2, so their agreement shows little, and RPBE has no dispersion, so it binds large fragments too weakly. A star marks what is adsorbed. Each fragment is alone in its cell on a clean face, where a film that grows is crowded and rough. Energies are electronic, with no zero-point energy unless they say so. The slab is Ni48Si24, with its lowest 32 atoms held, in a cell of 1.05 nm² by 22.5 Å, with a dipole correction. Its k-mesh is 2×2 shifted for structures and 3×3 for energies, which are extrapolated from a Gaussian smearing of 0.2 eV. Each energy had a search for lower electronic states. rev-vdW-DF2's also tested for a magnet, and the other methods have spin only where it found one. Wavenumbers are with the slab held still, so by the reduced mass the stretch of a bond to one of its atoms is too low, by up to about half where that atom is much the lighter. Reactants and products are each at their lowest found, and apart, from runs that aren't among those timed here. Atoms count as bonded within 1.22 times the sum of their covalent radii plus 0.1 Å, and hollows of different stacking aren't told apart.", "search": "The learned potential PET-MAD began 18 scans and 40 guesses with the bonds half made, and refined the lowest, which it also tried at 24 other places. Another learned potential climbed from 32 copies of the lowest tops. DFT tried 2 of the lowest paths, and a lower one may exist. Moves between sites and conformers are taken to be faster than the step. One calculator jumped between all these structures, which is the likely cause of any warning on its trajectory's energy.", "known_errors": ["Against 15 barriers of small molecules on Ru, Rh, Ir and NiAl, derived from measurements (three are those of functionals that match molecular beams, one of them RPBE), the mean absolute error was 0.41 eV (46% of the mean size) in rev-vdW-DF2, 0.50 (55%) in r²SCAN+rVV10, 0.35 (39%) in optB88-vdW and 0.16 (18%) in RPBE. On average rev-vdW-DF2 put the 7 from the gas 0.56 eV (77%) too low, the 5 splittings on the surface 0.29 eV (31%) too low and the 3 recombinations 0.28 eV (22%) too high. In rev-vdW-DF2, 29 differences between them of over 0.2 eV (0.87 on average) were 58% off, and 86% had the right sign. So rev-vdW-DF2 missed our pass mark (0.2 eV and 25%, with differences under 50% off and 85% right in sign). RPBE met it. Trends between faces are barely tested. No measured case had a halogen, a precursor or a large ligand, or was on Mo or a silicide.", "A random 162 steps were searched again on PET-MAD alone, about three times as hard and from another seed. In rev-vdW-DF2 its top was over 0.1 eV lower (about 14% of a typical barrier) in 24, and that much higher in 11. Only 10 of the lower ones were converged saddles that lead to the products, and those were at most 0.5 eV lower.", "As a test of the program alone, VASP made r²SCAN+rVV10 single points on the same structures for 1099 steps of smaller fragments without spin. Its barriers differed from our DFT code's by a mean 0.004 eV (0.6% of their mean size), and by at most 0.03."], "outcome": "The top is a saddle that was converged on DFT's forces, with a negative curvature along its mode. DFT relaxations from its two sides gave the structures before and after it. Those could stop at 0.05 eV/Å, so either may be a shelf and no true minimum.", "top_above_the_reactants_eV": {"rev-vdW-DF2": 0.24, "r²SCAN+rVV10": 0.23, "optB88-vdW": 0.35, "RPBE": 0.23, "range": "0.12 eV, 46% of their mean size (0.12 eV without RPBE)"}, "reaction_energy_eV": {"rev-vdW-DF2": -0.16, "r²SCAN+rVV10": -0.14, "optB88-vdW": -0.11, "RPBE": -0.19, "range": "0.08 eV, 53% of their mean size (0.05 eV without RPBE)", "signs": "agree"}, "rates": {"about": "By transition-state theory, at kT/h over the highest in free energy of the top and the two sides, with no tunnelling, diffusion or count of equivalent paths. Where two fragments meet, a constant is per site, and is to be multiplied by both coverages. The adsorbate's atoms vibrate harmonically on a rigid slab, with imaginary modes and those under 50 cm⁻¹ raised to that, which understates the entropy of what is loosely bound.", "°C": [200, 300, 400], "forward": {"rev-vdW-DF2_zero_point_change_to_the_top_eV": -0.12, "rev-vdW-DF2_prefactor_over_the_top_at_300_°C_per_s": "9.0e+12", "log10_rate_constant_per_s": {"rev-vdW-DF2": [11.6, 11.8, 12.1], "r²SCAN+rVV10": [11.7, 12.0, 12.2], "optB88-vdW": [10.4, 10.9, 11.3], "RPBE": [11.6, 11.9, 12.1], "range": [1.3, 1.1, 0.9], "range_without_RPBE": [1.3, 1.1, 0.9]}}, "backward": {"rev-vdW-DF2_zero_point_change_to_the_top_eV": -0.01, "rev-vdW-DF2_prefactor_over_the_top_at_300_°C_per_s": "3.3e+12", "log10_rate_constant_per_s": {"rev-vdW-DF2": [8.3, 9.1, 9.6], "r²SCAN+rVV10": [8.6, 9.3, 9.8], "optB88-vdW": [7.7, 8.6, 9.2], "RPBE": [8.0, 8.8, 9.4], "range": [0.9, 0.7, 0.6], "range_without_RPBE": [0.9, 0.7, 0.6]}}}, "in_rev-vdW-DF2": {"apart": {"C2H5*": "C to 1 Ni and 1 Si; H to 1 Ni", "C2H4*": "C to 1 Ni (×2)", "H*": "H to 2 Ni"}, "along_the_path": {"before": {"eV_against_the_top_on_the_structures_mesh": -0.11, "parting_C4–H5_Å": 1.18, "bonded": "C to 1 Ni (×2); H to 1 Ni"}, "top": {"eV_against_the_top_on_the_structures_mesh": 0.0, "parting_C4–H5_Å": 1.46, "bonded": "C to 1 Ni (×2); H to 1 Ni"}, "after": {"eV_against_the_top_on_the_structures_mesh": -0.21, "parting_C4–H5_Å": 2.17, "bonded": "C to 1 Ni (×2); H to 2 Ni"}}, "at_the_top": {"bonds_to_the_slab_Å": {"C1–Ni(s)": [2.0], "C4–Ni(s)": [2.07], "H5–Ni(s)": [1.61]}, "own_bonds_Å": {"C1–H2": 1.09, "C1–H3": 1.09, "C1–C4": 1.45, "C4–H6": 1.09, "C4–H7": 1.09}, "bader_charge_e": -0.1, "bader_charges_e": {"C1": -0.14, "H2": 0.04, "H3": 0.04, "C4": -0.1, "H5": -0.05, "H6": 0.05, "H7": 0.05}, "work_function_eV": {"clean": 4.95, "with_it": 4.39}, "d_band_centre_of_the_bonded_atoms_when_clean_eV": -1.33, "largest_move_of_a_slab_atom_Å": 0.2, "wavenumbers_cm-1": "726i 68 98 117 356 454 529 733 843 939 1022 1090 1141 1213 1406 1439 1580 2997 3028 3076 3115", "structure_Å": "C1 0.00 0.00 1.89; H2 -1.05 0.22 2.06; H3 0.28 -1.04 2.06; C4 0.97 1.03 2.18; H5 1.60 1.69 1.04; H6 1.93 0.71 2.60; H7 0.60 1.97 2.60; Ni(s) 0.68 0.72 0.15"}}, "run_times": ["a search for a fragment's poses with the learned potential PET-MAD (79 atoms): 273 s on 16 vCPUs (AMD EPYC).", "a search for a step's saddles with the learned potential PET-MAD (79 atoms): 384 s on 16 vCPUs (AMD EPYC).", "rev-vdW-DF2 search for a saddle and its ends in our DFT code, with the learned potential PET-MAD choosing the steps (79 atoms): 402 s on 16 vCPUs (AMD EPYC).", "rev-vdW-DF2 relaxation of a slab in our DFT code (72 atoms): 23 s on 16 vCPUs (AMD EPYC).", "rev-vdW-DF2 single point on a slab in our DFT code, with a search for lower electronic states, 3 runs (72 to 79 atoms): 21 to 304 s each on 16 vCPUs (AMD EPYC).", "r²SCAN+rVV10 single point on a slab in our DFT code, with a search for lower electronic states, 2 runs (72 to 79 atoms): 89 to 164 s each on 16 vCPUs (AMD EPYC).", "optB88-vdW single point on a slab in our DFT code, with a search for lower electronic states, 2 runs (72 to 79 atoms): 32 to 41 s each on 16 vCPUs (AMD EPYC).", "RPBE single point on a slab in our DFT code, with a search for lower electronic states, 2 runs (72 to 79 atoms): 24 to 26 s each on 16 vCPUs (AMD EPYC).", "searches for saddles and their ends with a learned potential, and not DFT (79 atoms): 19 s on one shared H100.", "rev-vdW-DF2 force constants of an adsorbate by finite differences in our DFT code, 2 runs (79 atoms): 153 to 354 s each on 16 vCPUs (AMD EPYC)."]}